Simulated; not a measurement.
{"formula": "PrGa2Al2", "space_group": "I4/mmm", "property": "electric field gradients and quadrupole couplings", "method": {"name": "r²SCAN", "program": "our DFT code", "known_error": "In our tests on 74 crystals, 83 quadrupole couplings of various elements lay typically 10% from the measured ones, and within 25% four times in five, though small ones can be far off."}, "notes": ["The gradients are for atoms at rest. Vzz is the tensor's principal value of largest size. A coupling is the size of eQVzz/h, for the isotope's tabulated quadrupole moment Q (Stone, IAEA, INDC(NDS)-0833, 2021).", "In our tests on five metals of lanthanides with 4f in the core, each relaxed in both codes, our DFT code's and VASP's gradients at atoms other than the lanthanide and Pt differed by up to a quarter, and small ones and their asymmetries by more.", "Any hyperfine field from the 4f moments of Pr is left out.", "The remaining notes are on the crystal's structure and ground state.", "Pr is calculated as trivalent, with its 4f electrons held in the core, so their moment and levels are left out. Its PAW file is pslibrary's, regenerated with an added f projector that was set by agreement with VASP."], "caution": "Some of these results are doubtful; see the notes after them.", "structure": {"cell": {"a": 4.216, "c": 11.159}, "sites": [["Pr", "2a", 0, 0, 0], ["Ga", "4e", 0, 0, 0.3878], ["Al", "4d", 0, 0.5, 0.25]], "relaxed_in": "r²SCAN", "starting_structure": "a calculated one from the Materials Project"}, "values": {"sites": {"Pr": {"Vzz_1e21_V_per_m2": null}, "Ga": {"Vzz_1e21_V_per_m2": 2.54, "asymmetry": 0.0, "isotope": "69Ga", "quadrupole_coupling_size_MHz": 10.5, "highest_NQR_line_MHz": 5.25}, "Al": {"Vzz_1e21_V_per_m2": -1.05, "asymmetry": 0.0, "Vzz_axis": "along c", "isotope": "27Al", "quadrupole_coupling_size_MHz": 3.71, "highest_NQR_line_MHz": 1.11}}}, "ground_state": {"method": "r²SCAN", "program": "our DFT code", "energy_above_hull_meV_per_atom": 1, "magnetic_order_without_4f_moments": "none"}, "notes_on_the_results": {"notes": ["In 10²¹ V/m², Vzz comes out as +3.98 (asymmetry 0.00) at Pr. That isn't given as a value, since the 4f electrons are frozen as a round shell, which leaves out their own gradient.", "By Löwdin's projections, Al's p orbital along the axis of Vzz holds 0.73 electrons, and the two across it 0.64 each on average. These counts move charge from anions to cations, so they compare only between sites with like neighbours, and to about 0.03 electron. In our tests an imbalance of under 0.2 electron followed the gradient poorly.", "At Ga, a coarser mesh of k-points may change the gradient by up to a quarter, or by 0.04 × 10²¹ V/m² where it is small."]}, "run_times": {"this_property": ["Our DFT code, r²SCAN single point with electric field gradients, 2 runs (5 atoms): 12 s (1,944 k-points) and 21 s (4,000 k-points) on 4 vCPUs (AMD EPYC).", "Our DFT code, r²SCAN single point (5 atoms, 864 k-points): 10 s on 4 vCPUs (AMD EPYC).", "Together these used 2.9 vCPU-minutes."]}}